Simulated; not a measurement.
{"formula": "BaSr3Ge2", "space_group": "Pmc2_1", "property": "Raman spectrum", "method": {"name": "harmonic modes at Γ, from force constants, Born charges and Raman tensors by perturbation theory in r²SCAN, with Placzek's formula for a powder's areas at 532 nm and 300 K, off resonance", "program": "The DFT code, with our own scripts for the modes, their symmetries and their areas", "known_error": "In our tests on 40 insulators, half of 110 measured Raman lines were met within 1.4%, and nine in ten within 7%."}, "notes": ["Strongest means of largest area. Widths aren't calculated, and a narrow line may stand taller.", "Only a few kinds of bond are examined in naming a mode's motion, so it may also stretch others.", "Stability away from Γ wasn't calculated."], "caution": "Some of these results are doubtful; see the notes after them.", "structure": {"cell": {"a": 5.222, "b": 9.624, "c": 8.385}, "sites": [["Ba", "2a", 0, 0.076, 0], ["Sr", "2a", 0, 0.3323, 0.3714], ["Sr", "2b", 0.5, 0.1735, 0.6665], ["Sr", "2b", 0.5, 0.4254, 0.0426], ["Ge", "2a", 0, 0.3538, 0.7575], ["Ge", "2b", 0.5, 0.1523, 0.2777]], "relaxed_in": "r²SCAN", "starting_structure": "a calculated one from the Alexandria database"}, "values": {"lines_allowed_by_symmetry": 33, "strongest_line_cm-1": null, "strongest_line_percent_of_area": null, "strongest_line_efficiency_1e-9_per_cm_per_sr": null, "total_efficiency_1e-9_per_cm_per_sr": null, "lines": [{"frequency_cm-1": 50, "symmetry": "A2", "area_percent_of_strongest": null, "kinetic_energy_and_motion": "Ba 60%, Sr 22%, Ge 18%"}, {"frequency_cm-1": 51, "symmetry": "A1", "area_percent_of_strongest": null, "kinetic_energy_and_motion": "Ba 53%, Sr 37%"}, {"frequency_cm-1": 54, "symmetry": "B2", "area_percent_of_strongest": null, "kinetic_energy_and_motion": "Sr 53%, Ba 31%, Ge 15%"}, {"frequency_cm-1": 55, "symmetry": "B1", "area_percent_of_strongest": null, "kinetic_energy_and_motion": "Sr 62%, Ba 22%, Ge 16%"}, {"frequency_cm-1": 57, "symmetry": "A1", "area_percent_of_strongest": null, "kinetic_energy_and_motion": "Ba 49%, Sr 38%; stretches Ba–Ge"}, {"frequency_cm-1": 68, "symmetry": "A2", "area_percent_of_strongest": null, "kinetic_energy_and_motion": "Ge 44%, Sr 30%, Ba 27%"}, {"frequency_cm-1": 68, "symmetry": "B2", "area_percent_of_strongest": null, "kinetic_energy_and_motion": "Sr 71%, Ba 27%"}, {"frequency_cm-1": 71, "symmetry": "A1", "area_percent_of_strongest": null, "kinetic_energy_and_motion": "Sr 75%, Ba 21%"}, {"frequency_cm-1": 72, "symmetry": "B1", "area_percent_of_strongest": null, "kinetic_energy_and_motion": "Ba 46%, Ge 37%, Sr 17%; stretches Ba–Ge and Sr–Ge"}, {"frequency_cm-1": 75, "symmetry": "A2", "area_percent_of_strongest": null, "kinetic_energy_and_motion": "Sr 89%"}, {"frequency_cm-1": 81, "symmetry": "A1", "area_percent_of_strongest": null, "kinetic_energy_and_motion": "Sr 54%, Ge 35%"}, {"frequency_cm-1": 84, "symmetry": "A2", "area_percent_of_strongest": null, "kinetic_energy_and_motion": "Ge 57%, Sr 35%; stretches Ba–Ge"}, {"frequency_cm-1": 85, "symmetry": "A1", "area_percent_of_strongest": null, "kinetic_energy_and_motion": "Sr 68%, Ge 19%"}, {"frequency_cm-1": 89, "symmetry": "B2", "area_percent_of_strongest": null, "kinetic_energy_and_motion": "Ba 59%, Ge 23%, Sr 17%"}, {"frequency_cm-1": 98, "symmetry": "B1", "area_percent_of_strongest": null, "kinetic_energy_and_motion": "Ge 66%, Sr 31%"}, {"frequency_cm-1": 99, "symmetry": "B2", "area_percent_of_strongest": null, "kinetic_energy_and_motion": "Sr 63%, Ge 29%"}, {"frequency_cm-1": 104, "symmetry": "B2", "area_percent_of_strongest": null, "kinetic_energy_and_motion": "Sr 79%, Ge 18%"}, {"frequency_cm-1": 105, "symmetry": "A1", "area_percent_of_strongest": null, "kinetic_energy_and_motion": "Ge 84%"}, {"frequency_cm-1": 113, "symmetry": "B2", "area_percent_of_strongest": null, "kinetic_energy_and_motion": "Ge 42%, Sr 34%, Ba 24%; stretches Sr–Ge"}, {"frequency_cm-1": 115, "symmetry": "A1", "area_percent_of_strongest": null, "kinetic_energy_and_motion": "Sr 68%, Ge 28%"}, {"frequency_cm-1": 116, "symmetry": "B2", "area_percent_of_strongest": null, "kinetic_energy_and_motion": "Sr 46%, Ge 45%; stretches Sr–Ge"}, {"frequency_cm-1": 118, "symmetry": "A1", "area_percent_of_strongest": null, "kinetic_energy_and_motion": "Sr 51%, Ge 44%; stretches Sr–Ge"}, {"frequency_cm-1": 123, "symmetry": "B2", "area_percent_of_strongest": null, "kinetic_energy_and_motion": "Ge 57%, Sr 34%"}, {"frequency_cm-1": 126, "symmetry": "A1", "area_percent_of_strongest": null, "kinetic_energy_and_motion": "Sr 68%, Ge 19%"}, {"frequency_cm-1": 129, "symmetry": "A2", "area_percent_of_strongest": null, "kinetic_energy_and_motion": "Sr 61%, Ge 39%; stretches Sr–Ge"}, {"frequency_cm-1": 131, "symmetry": "B2", "area_percent_of_strongest": null, "kinetic_energy_and_motion": "Sr 60%, Ge 40%"}, {"frequency_cm-1": 131, "symmetry": "B1", "area_percent_of_strongest": null, "kinetic_energy_and_motion": "Sr 63%, Ge 35%; stretches Sr–Ge"}, {"frequency_cm-1": 137, "symmetry": "A2", "area_percent_of_strongest": null, "kinetic_energy_and_motion": "Sr 64%, Ge 36%; stretches Sr–Ge"}, {"frequency_cm-1": 138, "symmetry": "B2", "area_percent_of_strongest": null, "kinetic_energy_and_motion": "Sr 56%, Ge 43%; stretches Sr–Ge"}, {"frequency_cm-1": 140, "symmetry": "B1", "area_percent_of_strongest": null, "kinetic_energy_and_motion": "Sr 79%, Ge 19%; stretches Sr–Ge"}, {"frequency_cm-1": 142, "symmetry": "A1", "area_percent_of_strongest": null, "kinetic_energy_and_motion": "Sr 50%, Ge 49%; stretches Sr–Ge"}, {"frequency_cm-1": 148, "symmetry": "A1", "area_percent_of_strongest": null, "kinetic_energy_and_motion": "Ge 70%, Sr 28%; stretches Sr–Ge"}, {"frequency_cm-1": 149, "symmetry": "B2", "area_percent_of_strongest": null, "kinetic_energy_and_motion": "Ge 59%, Sr 37%; stretches Sr–Ge"}], "optical_modes_by_where_symmetry_allows_them": {"Raman": "6A2", "Raman and infrared": "11A1 + 5B1 + 11B2"}, "mean_electronic_permittivity": 13.87}, "ground_state": {"method": "r²SCAN", "program": "dft", "energy_above_hull_meV_per_atom": 4, "magnetic_order": "none"}, "notes_on_the_results": {"notes": ["In r²SCAN the least direct gap is only 0.37 eV, under our limit of 0.7 eV, below which a response of third order depends strongly on the gap, and may not be converged. So the lines' areas are unsettled, and nothing that rests on them counts as a value.", "Its lines under 50 cm⁻¹ aren't counted among the strongest, in the shares or in the efficiencies. They lie close to the laser's own line, and their areas go nearly as the inverse square of an unsure frequency. As calculated, and in percent of the strongest line above 50 cm⁻¹, the area is 11 at 50 cm⁻¹.", "By the unsettled areas, the line of largest area above 50 cm⁻¹, at 142 cm⁻¹ and of symmetry A1, has an efficiency of 11480 × 10⁻⁹ per cm and steradian, and 22% of the area of all the transverse lines above 50 cm⁻¹. Together, they have 51624 × 10⁻⁹ per cm and steradian.", "In the vibration at 142 cm⁻¹, with the largest move of an atom taken as 0.1 Å, the first-order changes of length include −0.11 to +0.12 Å for Sr–Ge (3.17 to 3.61 Å long, and changing most at 3.27) and +0.01 to +0.04 Å for Ba–Ge (3.36 to 3.89 Å long, and changing most at 3.89).", "For the three strongest lines above 50 cm⁻¹ by the unsettled areas, the sites with at least 15% of the kinetic energy are: Ge2 (45%) and Sr1 (36%) in the A1 line at 142 cm⁻¹; Ba (49%) and Sr3 (29%) in the A1 line at 57 cm⁻¹; Ba (53%) and Sr3 (30%) in the A1 line at 51 cm⁻¹. An element's sites are numbered in the structure's order.", "With a least direct gap of only 0.37 eV in r²SCAN, the Raman strengths are rough, and in our test a gap of 1.2 eV gave ZnO the wrong strongest line. They grow fast as a gap narrows, so any error in the gap shows in them, and a laser of 2.33 eV that is near the real gap, or above it, gives other strengths, by resonance.", "Polar modes are given at their transverse frequencies, with only the Raman area that is scattered within about 15 cm⁻¹ of those. Their longitudinal and oblique waves scatter at other frequencies, up to 166 cm⁻¹, and are left out of the lines, the total and the shares.", "The remaining notes are on the crystal's structure and ground state.", "In r²SCAN, a gap as narrow as this crystal's is often half the real one, or less."]}, "run_times": {"this_property": ["r²SCAN DFPT Γ-point phonons, permittivity and Born charges with their ground state (12 atoms, 90 k-points, further k-points of its own for the field's response): 5.0 min on 16 vCPUs (Intel Xeon).", "r²SCAN DFPT Raman tensors and χ⁽²⁾ with their ground state (12 atoms, 45 k-points, 325-point k-mesh for the density and further k-points of its own for the field's response): 9.9 min on 16 vCPUs (AMD EPYC).", "Together these used 4.0 vCPU-hours."]}}